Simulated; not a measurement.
{"formula": "Ti3NbIn", "space_group": "Cmcm", "property": "magnetic ground state among collinear orders", "method": {"name": "r²SCAN", "program": "dft", "known_error": "On metals with no moment on V to Ni or in an f shell in our tests, it told rightly whether a magnet has a net moment or is an antiferromagnet in 4 of 7, gave moments to 7 of 18 that have no magnetic order, and made weak magnets' moments several times too large. Its competing phases and elements may have used any of our builds. Put on one zero, their energies agreed within 0.13 meV per atom in nine of ten, but about one magnetic run in fifty ended in another state."}, "notes": ["The moments are spins alone, and a site's is that within a sphere whose radius is about 0.4 of its atom's shortest bond.", "A label such as Ti1 counts that element's sites, in the structure's order.", "The polarisation is averaged over about 0.1 eV.", "r²SCAN can give a metal moments that are too large, or that the real one lacks, and can choose the wrong order."], "caution": "Some of these results are doubtful; see the notes after them.", "structure": {"cell": {"a": 4.637, "b": 17.081, "c": 4.643}, "sites": [["Ti", "4c", 0, 0.0536, 0.25], ["Ti", "4c", 0, 0.6609, 0.25], ["Ti", "4c", 0, 0.8396, 0.25], ["Nb", "4c", 0, 0.2413, 0.25], ["In", "4c", 0, 0.4424, 0.25]], "relaxed_in": "r²SCAN", "starting_structure": "a calculated one from the Alexandria database"}, "values": {"magnetic_order": "ferromagnetic", "kind_of_order_is_decided_in_this_method": true, "net_moment_μB_per_formula_unit": 1.9, "magnetisation_T": 0.24, "site_moments_μB": {"Ti1": 1.25, "Ti2": 0.64, "Ti3": -0.28, "Nb": -0.11}, "spin_polarisation_at_fermi_level_percent": 16, "list_of_orders": [{"order": "parallel spins", "energy_meV_per_magnetic_atom": 0}, {"order": "spins opposed in none of the Ti1–Ti3 pairs at 2.95 Å, none of the Ti1–Ti1 pairs at 2.96 Å and half of the Ti3–Ti3 pairs at 4.49 Å (0.2 to 1.3 μB on only 2/3 of the Ti)", "energy_meV_per_magnetic_atom": 15.2}, {"order": "spins opposed in none of the Ti1–Ti1 pairs at 2.96 Å, all of the Ti2–Ti2 pairs at 4.47 Å and all of the Ti1–Ti2 pairs at 6.71 Å (0.4 to 1.2 μB on only 2/3 of the Ti)", "energy_meV_per_magnetic_atom": 20}]}, "ground_state": {"method": "r²SCAN", "program": "dft", "energy_above_hull_meV_per_atom": 57}, "notes_on_the_results": {"notes": ["By their coarse meshes of k-points, the list's energies can be several meV off.", "The opposed moments on Ti are too small to count in the order's name, and over 0.5 μB they would make it ferrimagnetic.", "This is the lowest state found from 19 collinear starts. The list's distances and energies, per magnetic atom, are from rougher runs with fewer k-points, on the structure relaxed from parallel spins. With the two compared states relaxed and with the full k-points, the best other state lies 9.0 meV per magnetic atom higher. The list leaves out further states, from +45 up. The atoms that count as magnetic here are 2/3 of the Ti."]}}